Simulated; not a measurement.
{"formula": "BaCaCuSi3", "space_group": "Fmmm", "property": "orbital make-up of the electronic states", "method": {"name": "r²SCAN, with Löwdin's projections of the states", "program": "our DFT code", "known_error": "In our tests on 61 crystals, our DFT code and VASP agreed within 0.05 eV on a centre and 1 point on a share nine times in ten, but another choice of orbitals often changes a share by 10 to 60% of itself, and typically moves a centre by 0.1 eV, or by 0.3 for an early metal's d and 0.7 for a metal's p."}, "notes": ["Our DFT code projects the states on free atoms' orbitals, made orthogonal by Löwdin's method, and our own script averages over energy, so counts and shares are approximate.", "A shell's centre is the mean energy of the middle 80% of its filled states, over all its element's atoms, and its marks are the means around their 10% and 90% points. Its count includes its share of the bonds, so a formally empty shell has one too.", "Energies are from the Fermi level, and states are counted down to −12 eV, or −17 for Ba 5p and Si 3p. A shell may have gaps between its marks, so its centre is a mean and needn't be a level. Weight in a distant band can pull a mark far out, and the centre too.", "Densities of states are of both spins, and are converged to about 5%, except beside narrow peaks and in dips. Those at the Fermi level are averaged over about 0.1 eV, so beside a steep edge they take in its tail.", "The rest of the states lies in shells that aren't named, such as most elements' outer s, or in no orbital, as between the atoms. Most metals' empty p shells aren't projected on, so their neighbours' counts and shares take in part of that weight.", "The empty d shells of Ba and Ca are projected on for the shares, and not for the counts.", "The d shells of Ba and Ca are wide enough to take in part of the neighbours' states, so their weight at the Fermi level can be too high.", "These states are calculated without spin–orbit coupling, which would split Ba 5p."], "values": {"filled_shells": {"Ba 5p": {"electrons_per_atom": 6.0, "centre_eV": -13.24, "lower_mark_eV": -13.5, "upper_mark_eV": -11.5}, "Cu 3d": {"electrons_per_atom": 9.8, "centre_eV": -3.33, "lower_mark_eV": -4.0, "upper_mark_eV": -2.4}, "Si 3p": {"electrons_per_atom": 3.5, "centre_eV": -2.69, "lower_mark_eV": -6.8, "upper_mark_eV": -0.7}}, "states_at_the_fermi_level_per_eV_per_atom": 0.16, "mean_states_per_eV_per_atom_in_ranges_from_the_fermi_level": {"−1.5 to 0 eV": 0.47, "−0.3 to 0 eV": 0.27, "0 to 0.3 eV": 0.15, "0 to 1.5 eV": 0.31}, "shares_at_the_fermi_level_percent": {"Si 3p": 49, "Ba 5d": 19, "Ca 3d": 17, "Cu 3d": 5, "the rest": 10}, "states_at_the_fermi_level_per_eV_per_atom_of_its_element": {"Ba 5d": 0.18, "Ca 3d": 0.16, "Cu 3d": 0.045, "Si 3p": 0.15}}, "structure": {"cell": {"a": 8.248, "b": 9.486, "c": 14.075}, "sites": [["Ba", "8h", 0, 0.2472, 0], ["Ca", "8f", 0.25, 0.25, 0.25], ["Cu", "8i", 0, 0, 0.3323], ["Si", "8i", 0, 0, 0.171], ["Si", "16n", 0.2488, 0, 0.413]], "relaxed_in": "r²SCAN", "starting_structure": "a calculated one from the Open Quantum Materials Database"}, "ground_state": {"method": "r²SCAN", "program": "our DFT code", "energy_above_hull_meV_per_atom": 28, "magnetic_order": "none"}, "notes_on_the_results": {"notes": ["Within 1.5 eV of the Fermi level the density of states, per eV and atom and averaged over about 0.1 eV, is highest (0.82) at the lower end of that range. Within 1.5 eV of the Fermi level it is lowest (0.14) at +0.05 eV."]}, "run_times": {"this_property": ["Our DFT code, r²SCAN single point with density of states, 2 runs (12 atoms, 6×6×6 k-mesh, 12×12×12 k-mesh for the density of states): 34 to 42 s each on 16 vCPUs (AMD EPYC).", "Of these, the runs added for the analysis of the shells (methods run: r²SCAN) used 11 vCPU-minutes.", "Of these, the runs added for the analysis of the Fermi level (methods run: r²SCAN) used 9.1 vCPU-minutes.", "A calculation may also rest on runs that weren't added for it."]}}